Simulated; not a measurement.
{"formula": "MnFe2", "space_group": "I4_1/amd", "property": "electric field gradients and quadrupole couplings", "method": {"name": "r²SCAN", "program": "dft", "known_error": "In our tests on 74 crystals, none a known magnet or with a U, 83 quadrupole couplings lay typically 10% from the measured ones, but small ones can be far off, and in four salts with nearly degenerate d orbitals Fe's Mössbauer splittings were mostly 1.6 to 3 times too large."}, "notes": ["The gradients are for atoms at rest. Vzz is the tensor's principal value of largest size. A coupling is the size of eQVzz/h, for the isotope's tabulated quadrupole moment Q (Stone, IAEA, INDC(NDS)-0833, 2021). A site's number counts its element's sites in the structure's order.", "The gradients are those of the magnetic state, whose order, uneven filling of the orbitals or slight distortion can give a site a gradient or an asymmetry that the structure's symmetry forbids. Where it makes a site's atoms differ, the largest is given. An NQR line leaves out the hyperfine field of that order, which would split it.", "The remaining notes are on the crystal's structure and ground state.", "r²SCAN puts the magnetic metals Cr, Fe and Co too low in energy beside many of their compounds, so one that has been made can seem unstable, most of all where that element is among its competing phases.", "r²SCAN can give a metal moments that are too large, or that the real one lacks, and can choose the wrong order.", "r²SCAN's large moments on Mn made several metals' volumes over 5% too large in our tests."], "caution": "Some of these results are doubtful; see the notes after them.", "values": {"sites": {"Mn": {"Vzz_1e21_V_per_m2": -0.83, "asymmetry": 0.44, "Vzz_axis": "along c", "isotope": "55Mn", "quadrupole_coupling_size_MHz": 6.65, "highest_NQR_line_MHz": 1.93}, "Fe1": {"Vzz_1e21_V_per_m2": 2.8, "asymmetry": 0.2}, "Fe2": {"Vzz_1e21_V_per_m2": 0.37, "asymmetry": 0.13}}}, "structure": {"origin_choice": 2, "cell": {"a": 3.731, "c": 22.106}, "sites": [["Mn", "8e", 0, 0.25, 0.2906], ["Fe", "8e", 0, 0.25, 0.1247], ["Fe", "8e", 0, 0.25, 0.7973]], "relaxed_in": "r²SCAN", "starting_structure": "a calculated one from the Alexandria database"}, "ground_state": {"method": "r²SCAN", "program": "dft", "energy_above_hull_meV_per_atom": 101, "magnetic_order": "antiferromagnetic"}, "notes_on_the_results": {"notes": ["By Löwdin's projections, Mn's d orbitals hold 5.72 electrons, and dxy + dx²−y² − (dxz + dyz)/2 − dz² is 0.00, with z along the axis of Vzz. These counts move charge from anions to cations, so they compare only between sites with like neighbours, and to about 0.03 electron. A positive imbalance makes Vzz more positive, but uneven p orbitals, which aren't counted, often outweigh it.", "At Fe1 and Fe2, a coarser mesh of k-points may change the gradient by up to a quarter, or by 0.04 × 10²¹ V/m² where it is small."]}, "run_times": {"this_property": ["r²SCAN single point with electric field gradients, 2 runs (12 atoms, spin-polarised): 57 s (675 k-points) and 80 s (1,152 k-points) on 16 vCPUs (Intel Xeon).", "r²SCAN single point (12 atoms, 675 k-points, spin-polarised): 63 s on 16 vCPUs (Intel Xeon).", "Together these used 53 vCPU-minutes."]}}